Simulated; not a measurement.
{"formula": "RbTaO3", "space_group": "C2/m", "property": "point defect", "of": {"defect": "N on O's site", "site": ["O", "4i", 0.1227, 0, 0.448]}, "method": {"name": "r²SCAN supercell at one k-point, searched from several starting structures in PBEsol, corrected for its size, and set against HSE06's band edges", "program": "VASP 6.6.1, with our DFT code for the band edges and the permittivity, and pydefect 0.10.1 for the correction", "known_error": "Twenty-four acceptors' levels were 0.26 eV from measured ones on average, and mostly too deep; formation energies were 0.5 eV off for Schottky and Frenkel pairs, nearly all in halides, and a like calculation of neutral oxygen vacancies was 0.8 eV off."}, "notes": ["No charge more positive than +3 was calculated, though it may reach one, so a level may be missing, and the formation energy too high. Only the nearest neighbours are listed, so longer bonds may be left out. In such a compound of Ta, HSE06's gap may be too wide as well as too narrow, and the levels' depths err with it. The edges' error also passes into the formation energies of charged states, and of those with a shallow or localised carrier.", "The remaining notes are on the crystal's structure and ground state.", "In a wide-gap oxide of Ti, V, Nb, Ta, Mo or W, the gap in r²SCAN is typically 0 to 15% below the measured edge of absorption, by our tests."], "caution": "Some of these results are doubtful; see the notes after them.", "values": {"host_band_gap_eV": 5.13, "stable_charges": [3, 2, 0, -1], "further_charges_may_be_stable": true, "transition_levels": [{"charges": "+3/+2", "above_valence_band_eV": 1.68, "below_conduction_band_eV": 3.45}, {"charges": "+2/0", "above_valence_band_eV": 1.83, "below_conduction_band_eV": 3.3}, {"charges": "0/-1", "above_valence_band_eV": 1.93, "below_conduction_band_eV": 3.2}], "formation_energy_with_fermi_level_at_valence_band_top_eV": {"+3": -2.97, "+2": -1.29, "+1": 0.55, "0": 2.38, "-1": 4.3}, "formation_energy_with_fermi_level_in_mid_gap_eV": 1.74, "growth_for_these_energies": {"favours_the_defect": "most", "chemical_potentials_from_elements_at_0_K_eV": {"N": -1.03, "O": -3.95}, "in_equilibrium_with": ["N₂ gas at 1000 K and 1 bar", "solid Rb₈Ta₆O₁₉ from the Materials Project", "solid TaN from the Materials Project"]}, "unpaired_electrons": {"+3": 0, "+2": 1, "0": 1, "-1": 0}, "capture_of_a_carrier": {"charge_before": 0, "captures": "electron", "zero_phonon_line_eV": 3.2, "relaxation_energy_eV": 1.41, "mean_phonon_energy_meV": 57, "huang_rhys_factor": 24.9, "classical_barrier_to_nonradiative_capture_eV": 0.57, "emission_peak_if_radiative_eV": 1.79, "emission_width_at_300_K_eV": 0.75}}, "structure": {"cell": {"a": 9.614, "b": 8.52, "c": 8.169, "beta": 95.06}, "sites": [["Rb", "4g", 0, 0.234, 0], ["Rb", "4i", 0.3382, 0, 0.2608], ["Ta", "4h", 0, 0.1894, 0.5], ["Ta", "4i", 0.2604, 0, 0.6959], ["O", "4i", 0.1227, 0, 0.448], ["O", "4i", 0.3315, 0, 0.909], ["O", "8j", 0.1135, 0.34, 0.3977], ["O", "8j", 0.1197, 0.1672, 0.7111]], "relaxed_in": "r²SCAN", "starting_structure": "a measured one from the Crystallography Open Database"}, "ground_state": {"method": "r²SCAN", "program": "our DFT code", "energy_above_hull_meV_per_atom": 0, "magnetic_order": "none"}, "notes_on_the_results": {"notes": ["Charges from +3 to −1 were calculated, in a supercell of 60 atoms whose images lie 9.6 Å apart. There, at one mean-value k-point, away from Γ, VASP relaxed 18 defect structures with PBEsol, and then, with r²SCAN, the best at each charge that the defect held. A relaxation stops, often at its first step in the second functional, once it is predicted to gain under 4 meV more in the first or 8 meV in the second, and that gain is counted. One that runs out of steps may have up to 50 meV left. The size correction (after Kumagai and Oba) uses a static permittivity of 8 to 22 by axis. Of three sites it is on the one that is lowest at a charge of −1, by 0.04 and 0.47 eV in PBEsol. Its other charges were started only there, and on another site its levels may differ. Of the four sites that O has, only three were calculated.", "Aligned by the mean electrostatic potential, HSE06's valence-band top lies 0.73 eV below r²SCAN's, and its conduction-band bottom 0.31 eV above r²SCAN's, whose gap is 4.10 eV with the supercell's settings. These values leave out spin–orbit coupling, which narrows the ground state's gap by 0.03 eV. Unless it is said below, a deep level stays put while those edges move, so its depth changes by that edge's shift.", "The level (+2/0) takes more than one electron at once, but there the charge +1 lies 0.01 eV higher, so near that a negative U isn't shown.", "At a charge of −1, it has 3 Ta at 1.98 to 2.26 Å and 1 Rb at 2.73 Å, where O had 3 Ta at 2.06 to 2.32 Å and 1 Rb at 2.68 Å. At a charge of 0, with one unpaired electron and 61% of the atoms' spin on one N, it has 3 Ta at 2.10 to 2.29 Å, 2 O at 2.52 Å and 1 Rb at 2.75 Å, where O had 3 Ta at 2.06 to 2.32 Å, 2 O at 2.58 Å and 1 Rb at 2.68 Å. At a charge of +2, with one unpaired electron and 62% of the atoms' spin on one N, it has 1 O at 1.41 Å and 2 Ta at 2.10 to 2.20 Å, where O had 3 Ta at 2.06 to 2.32 Å and 1 Rb at 2.68 Å (of which 1 Rb is now 2.91 Å away and 1 Ta is now 2.78 Å away), and lies 0.8 Å off the site. At a charge of +3, it has 2 O at 1.48 Å, where O had 3 Ta at 2.06 to 2.32 Å and 1 Rb at 2.68 Å (of which 1 Rb is now 3.01 Å away and 3 Ta are now 2.55 to 4.28 Å away), and lies 1.7 Å off the site.", "At a charge of 0 the defect can capture an electron from the conduction-band bottom, which frees 3.20 eV. The atoms then move, by 3.4 amu^½ Å in mass-weighted distance, and give 1.41 eV to phonons, so the emission peaks at 1.79 eV. Of that relaxation, 0.44 eV is the correction for the cell's size, mostly for the ions' polarisation beyond it. The motion and its forces are only those within the cell. By the forces that set off that motion, the phonons' mean energy is 57 meV, and so the Huang–Rhys factor is 25. That makes the band 0.67 eV wide at half its height in the cold, and 0.75 eV at 300 K. The two states' parabolas cross 0.57 eV up, which is the classical barrier to capture without light. Any error in HSE06's gap passes into these energies. Stiff modes rule the phonons' mean energy, so the Huang–Rhys factor is a lower bound. The electron is taken from its band's edge, though by this method it first traps itself in this crystal, by 0.36 eV, which would lower the zero-phonon line by as much. In our tests in GaN, this method's emission peaks were 0.15 to 0.9 eV too low.", "N₂ and O₂ are taken as no richer than at 1000 K and 1 bar, and all else is at 0 K. With the Fermi level less than 0.99 eV above the valence-band top, or less than 0.83 eV below the conduction-band bottom, its energy is below zero, so it would form until it had pushed the Fermi level back."]}, "run_times": {"this_property": ["Our DFT code, r²SCAN single point (20 atoms, 32 k-points): 14 s on 4 vCPUs (Intel Xeon 6975P-C).", "Our DFT code, HSE06 single point with band energies (20 atoms, 18 k-points, bands at 4 k-points): 80 s on 16 vCPUs (AMD EPYC).", "Our DFT code, r²SCAN single point with band energies (20 atoms, 75 k-points, bands at 4 k-points): 17 s on 4 vCPUs (Intel Xeon Platinum 8488C).", "Our DFT code, r²SCAN DFPT Γ-point phonons, permittivity and Born charges with their ground state (20 atoms, 32 k-points, further k-points of its own for the field's response): 31 s on 16 vCPUs (AMD EPYC).", "pydefect, finite-size charge corrections, 21 runs: 2 to 4 s each on 4 vCPUs (AMD EPYC), summing to 59 s.", "Its runs, timed or not, include those on the perfect crystal, and any on an element, but not those behind its hull of competing phases."]}}